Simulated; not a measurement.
{"series": "Ni(CH2CHCH2)(Cp)* → Ni(cyclo[CCHCHCHCH])(CH2CHCH2)* + H* (Cp is cyclopentadienyl, C5H5) on δ-Ni₂Si(100)", "what_changes": "the layer that covers the face", "about": "These values are gathered from the members' own records, and the series may have further members that aren't given here. A pair of members is compared in the methods that have both. The methods disagree on it if two put it in opposite orders, each by more than any stated margin, and it's otherwise too close to tell if one is within that margin. Signs are counted likewise. A percentage is null where the mean size is within the margin. Agreement between methods doesn't show that they're right.", "quantities": [{"quantity": "the top above the free molecule, in eV", "methods_and_checks": ["Plane-wave PAW DFT. rev-vdW-DF2 made the structures and vibrations, from starts that learned potentials proposed, and r²SCAN+rVV10, optB88-vdW and RPBE are single points on those structures. optB88-vdW is close kin to rev-vdW-DF2, so their agreement shows little. RPBE has no dispersion, so it binds large fragments too weakly, to the slab and to each other. A star marks what is adsorbed. Energies are electronic, with no zero-point energy unless they say so. PET-MAD ran with D3 dispersion. A covered cell keeps its whole layer, and no barrier to getting through that is counted. Against 15 barriers of small molecules on Ru, Rh, Ir and NiAl, derived from measurements (three are those of functionals that match molecular beams, one of them RPBE), the mean absolute error was 0.41 eV (46% of the mean size) in rev-vdW-DF2, 0.50 (55%) in r²SCAN+rVV10, 0.35 (39%) in optB88-vdW and 0.16 (18%) in RPBE. On average rev-vdW-DF2 put the 7 from the gas 0.56 eV (77%) too low, the 5 splittings on the surface 0.29 eV (31%) too low and the 3 recombinations 0.28 eV (22%) too high. In rev-vdW-DF2, 29 differences between them of over 0.2 eV (0.87 on average) were 58% off, and 86% had the right sign. So rev-vdW-DF2 missed our pass mark (0.2 eV and 25%, with differences under 50% off and 85% right in sign). RPBE met it. Trends between faces are barely tested. No measured case had a halogen, a precursor or a large ligand, or was on Mo or a silicide. That check is of clean faces. Among spectators only two values were checked, water's binding among O on Ru and CO's barrier to burning among O on Rh (with 0.44 of a layer, against the measured 0.5), and the mean absolute error was 0.18 eV (20% of the mean size) in rev-vdW-DF2, 0.33 (37%) in r²SCAN+rVV10, 0.18 (21%) in optB88-vdW and 0.27 (30%) in RPBE. These are too few for a pass."], "members": [{"member": "none", "rev-vdW-DF2": -1.83, "r²SCAN+rVV10": -2.17, "optB88-vdW": -1.6, "RPBE": 0.26}, {"member": "CH2CHCH2*, 2 in the cell, or 1.9 a nm²", "note": "Its own record lists doubts.", "rev-vdW-DF2": -0.81, "r²SCAN+rVV10": -1.03, "optB88-vdW": -0.71, "RPBE": 1.48}, {"member": "N(CH3)2*, 3 in the cell, or 2.9 a nm²", "note": "Its own record lists doubts. ", "rev-vdW-DF2": -0.4, "r²SCAN+rVV10": -0.72, "optB88-vdW": -0.32, "RPBE": 1.94}, {"member": "Cl*, 4 in the cell, or 3.8 a nm²", "note": "Its own record lists doubts. ", "rev-vdW-DF2": -1.03, "r²SCAN+rVV10": -1.44, "optB88-vdW": -0.94, "RPBE": 1.67}, {"member": "I*, 5 in the cell, or 4.8 a nm²", "note": "Its own record lists doubts. ", "rev-vdW-DF2": 0.66, "r²SCAN+rVV10": 0.4, "optB88-vdW": 0.83, "RPBE": 3.56}, {"member": "CH3*, 6 in the cell, or 5.7 a nm²", "note": "Its own record lists doubts. ", "rev-vdW-DF2": -0.07, "r²SCAN+rVV10": -0.21, "optB88-vdW": -0.31, "RPBE": 1.51}, {"member": "H*, 8 in the cell, or 7.6 a nm²", "note": "Its own record lists doubts. ", "rev-vdW-DF2": -0.61, "r²SCAN+rVV10": -0.98, "optB88-vdW": -0.47, "RPBE": 1.56}, {"member": "Si*, 14 in the cell, or 13.4 a nm²", "note": "Its own record lists doubts.", "rev-vdW-DF2": -1.14, "r²SCAN+rVV10": -1.49, "optB88-vdW": -1.06, "RPBE": 0.28}, {"member": "Ni*, 24 in the cell, or 22.9 a nm²", "note": "Its own record lists doubts.", "rev-vdW-DF2": -3.26, "r²SCAN+rVV10": -3.34, "optB88-vdW": -3.06, "RPBE": -0.91}], "agreement": {"margin": 0.05, "all methods but RPBE": {"on_each_member's_sign": {"agree": 9, "disagree": 0}, "on_each_pair's_order": {"agree": 33, "disagree": 0, "too_close_to_tell": 3}}, "all methods": {"on_each_member's_sign": {"agree": 2, "disagree": 7}, "on_each_pair's_order": {"agree": 27, "disagree": 4, "too_close_to_tell": 5}}, "r²SCAN+rVV10 against rev-vdW-DF2": {"on_each_member's_sign": {"agree": 9, "disagree": 0}, "on_each_pair's_order": {"agree": 34, "disagree": 0, "too_close_to_tell": 2}, "mean_difference": -0.277, "mean_absolute_difference_as_percent_of_the_mean_size": 25.4, "mean_absolute_difference_in_changes_between_members_as_percent_of_their_mean_size": 10.3}, "optB88-vdW against rev-vdW-DF2": {"on_each_member's_sign": {"agree": 9, "disagree": 0}, "on_each_pair's_order": {"agree": 35, "disagree": 0, "too_close_to_tell": 1}, "mean_difference": 0.0944, "mean_absolute_difference_as_percent_of_the_mean_size": 13.6, "mean_absolute_difference_in_changes_between_members_as_percent_of_their_mean_size": 10.8}, "RPBE against rev-vdW-DF2": {"on_each_member's_sign": {"agree": 2, "disagree": 7}, "on_each_pair's_order": {"agree": 29, "disagree": 4, "too_close_to_tell": 3}, "mean_difference": 2.2, "mean_absolute_difference_as_percent_of_the_mean_size": 202.2, "mean_absolute_difference_in_changes_between_members_as_percent_of_their_mean_size": 43.6}}}]}